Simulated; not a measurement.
{"material": "amorphous SiO₂/largely crystalline HfO₂ with an oxide layer of 50% Lu and 50% Nb", "family": "dipole layers between amorphous silica and largely crystalline hafnia", "design": {"dopant": "Nb", "codopant": "Lu", "share": 50}, "added_cations_1e14_per_cm2": {"Lu": 3.63, "Nb": 3.63}, "method": "Learned potentials made this structure. NEP89 quenched the two films, and PET-MAD relaxed them, and then, with every mass set to 25 u, melted the middle of the stack at 5000 K, held it at 3200 K for 4.5 ps, cooled it to 1400 K in 9 ps and then to 100 K, and relaxed it. r²SCAN at 500 eV (PAW, Γ point, dipole correction) then relaxed it for up to 12 steps, towards 0.12 eV/Å. Atoms tagged 0 stayed where the potentials put them, and those tagged 2 moved as one body. The undoped stacks' and crystalline oxides' values were calculated beforehand in the DFT code, with the same PAW files. A threshold shift is the vacuum step of a blank, which is the same stack with a layer of HfO₂, less this stack's.", "check_against_measurements": "This method missed its check: for six elements, differences between mean shifts were 0.32 V off, where 0.25 was allowed and predicting no change gives 0.44. That supports a large change's direction, and not its size. The other quantities are unchecked. No measured shift was compared for Lu. No measured shift was compared for Nb.", "limits": "There is no silicon channel, gate metal or fixed charge, and the layer was put at the interface by hand. The potentials have no explicit long-range electrostatics. PET-MAD's energies favour large dipoles more than r²SCAN's do, so it probably exaggerates differences between layers. The slab's free faces can set its gap. The melt's height is fixed by an assumed volume for each oxide, which the added thickness mostly repeats.", "note": "This is one small glass. Its step scatters from glass to glass by 0.6 to 1.2 V, depending on the layer, so only the mean of many is a prediction. A state's shares are as the DFT code divides it among the atoms, and another division would give other shares.", "zero_of_the_shifts": "The blank only adds HfO₂ to HfO₂, which should shift nothing, yet its vacuum step lies 0.26 ± 0.05 V from that of the stack with no layer, for an unknown cause. So the zero of these shifts is unsure by about that much, and those from the blank were mostly more negative than the measured ones.", "threshold_shift_of_all_cells_V": {"mean": 0.104, "standard_error": 0.074, "cells": 128, "mean_from_the_stack_with_no_layer": 0.369}, "r2SCAN": {"vacuum_step_hafnia_less_silica_eV": -3.192, "slab_gap_eV": 1.743, "highest_filled_state_shares": {"O": 0.91, "Si": 0.03, "Hf": 0.0, "Lu": 0.06, "Nb": 0.0}, "lowest_empty_state_shares": {"O": 0.36, "Si": 0.0, "Hf": 0.11, "Lu": 0.0, "Nb": 0.53}, "threshold_shift_V": 2.738, "largest_force_left_eV_per_angstrom": 0.103, "dopants": {"Lu": {"effective_coordination_number": 4.73, "oxygen_bond_angstrom": 2.184, "share_of_its_oxygens_on_Si": 0.78, "share_of_its_oxygens_on_Hf": 0.22}, "Nb": {"effective_coordination_number": 4.46, "oxygen_bond_angstrom": 1.905, "share_of_its_oxygens_on_Si": 0.18, "share_of_its_oxygens_on_Hf": 0.71}}, "Si_O_Si_bridges": 40, "oxygens_on_one_Si": 17, "O_O_bonds": 0}, "structure_from_the_learned_potentials": {"cell_angstrom": [10.5, 10.5, 30.0], "elements": "O O Si Si Si O O O Si O O Si O O Si O Si O Si Si O O O O O Si O Si O O O O Si O Si Si O O Si O O O O Si O O O O O O Si O O Si O O O O O O Si O Si O Si Si O O O Si Si O O O O O O O Hf O O Hf O Hf O Hf Hf O Hf O Hf Hf O O Hf O O O Hf O O O O O O Hf O O Hf O O Hf O O Hf O Hf O Hf O Hf Hf Hf O Hf O Hf O O O Hf O O O O O O O O O Hf O O Hf O Lu O O Lu Nb O O O O Lu O O O Nb O O O O O Nb Nb Lu O", "tags": "111000111001100110111010000111100000001000100111101011110011111010111000221111211121221112211211222122211221112111112111122122111212121122111112111111111111111111111111", "positions_angstrom": [[6.95, 3.612, 12.865], [9.784, 0.577, 10.902], [1.907, 6.847, 11.112], [5.177, 0.056, 7.073], [10.236, 8.836, 7.459], [8.065, 0.122, 8.772], [2.408, 0.06, 15.128], [0.971, 2.434, 10.061], [2.17, 9.004, 15.521], [1.141, 4.42, 7.852], [4.697, 5.555, 5.892], [10.219, 2.168, 11.129], [6.148, 2.922, 10.191], [2.021, 5.082, 5.488], [1.091, 3.98, 6.286], [0.789, 7.286, 12.186], [5.227, 8.533, 15.376], [6.965, 6.523, 7.036], [9.08, 10.029, 9.896], [4.769, 4.004, 9.571], [1.229, 6.386, 9.721], [5.476, 10.496, 8.636], [8.123, 6.803, 9.43], [4.266, 1.364, 6.674], [8.49, 2.088, 7.043], [3.159, 6.142, 6.018], [2.283, 10.496, 5.702], [4.635, 8.09, 11.443], [2.555, 5.466, 11.805], [7.475, 0.586, 17.468], [5.776, 7.712, 10.322], [9.384, 10.019, 6.663], [2.674, 8.983, 6.216], [4.204, 9.258, 6.794], [2.622, 1.268, 6.686], [8.585, 3.684, 6.699], [8.774, 4.814, 7.88], [2.877, 6.382, 7.605], [2.406, 1.696, 9.705], [6.706, 0.15, 6.467], [2.934, 7.616, 5.334], [1.292, 8.655, 7.048], [9.628, 6.549, 14.13], [8.154, 0.487, 7.194], [1.854, 2.555, 6.108], [8.1, 9.043, 10.8], [3.252, 4.753, 9.43], [1.894, 4.92, 17.128], [3.887, 2.53, 9.486], [9.471, 7.399, 7.266], [2.737, 1.518, 15.73], [7.084, 4.106, 6.109], [4.126, 4.366, 13.469], [7.206, 2.773, 11.466], [2.202, 1.665, 17.284], [3.105, 7.926, 10.861], [10.009, 3.853, 5.853], [5.543, 4.683, 8.256], [1.133, 8.31, 14.522], [7.57, 6.738, 11.963], [7.366, 7.593, 10.572], [5.054, 4.861, 10.982], [0.672, 6.938, 13.793], [2.164, 1.002, 8.246], [4.162, 5.372, 12.185], [2.068, 5.464, 8.669], [8.751, 2.91, 10.924], [2.962, 0.72, 10.83], [4.833, 4.757, 17.241], [8.352, 6.4, 7.898], [6.032, 5.204, 6.782], [10.206, 9.215, 9.039], [9.439, 3.335, 23.021], [1.933, 10.196, 22.402], [5.133, 2.113, 18.29], [7.765, 4.573, 21.097], [9.98, 10.256, 18.919], [0.321, 2.686, 12.517], [3.376, 8.596, 22.851], [8.451, 8.842, 13.653], [7.539, 0.18, 20.336], [7.393, 6.879, 17.165], [10.018, 8.679, 24.666], [5.998, 3.777, 21.804], [1.964, 1.601, 24.327], [3.145, 1.559, 22.664], [5.569, 0.828, 16.752], [5.052, 5.734, 21.85], [3.179, 5.272, 18.551], [4.193, 3.378, 22.817], [8.751, 1.416, 22.817], [0.621, 0.006, 20.726], [8.229, 1.054, 14.587], [6.875, 4.752, 23.562], [5.909, 10.477, 21.656], [9.843, 1.679, 20.847], [9.83, 7.029, 22.78], [7.277, 7.742, 24.592], [6.001, 6.616, 23.641], [4.234, 10.306, 17.846], [9.944, 10.171, 22.526], [1.569, 3.551, 22.528], [2.045, 8.647, 24.481], [6.856, 2.027, 22.218], [1.801, 2.688, 15.118], [0.69, 6.922, 24.241], [1.787, 6.811, 22.542], [1.986, 1.676, 20.872], [3.561, 8.638, 19.015], [2.434, 5.164, 20.663], [1.956, 5.026, 24.55], [3.348, 1.379, 19.132], [7.478, 7.007, 22.096], [7.349, 6.784, 19.249], [8.849, 4.941, 19.426], [7.128, 5.924, 15.244], [8.784, 5.239, 22.782], [6.11, 8.008, 14.151], [1.09, 3.479, 20.498], [4.536, 6.784, 19.065], [1.029, 6.759, 20.622], [3.088, 5.172, 22.842], [0.576, 3.384, 24.222], [10.06, 6.512, 19.025], [8.446, 8.539, 23.187], [9.96, 1.419, 24.509], [0.033, 8.356, 18.204], [10.279, 5.064, 21.117], [0.239, 8.545, 20.418], [7.444, 10.332, 23.185], [0.81, 3.293, 16.933], [9.98, 5.21, 24.562], [1.576, 8.88, 17.022], [5.461, 8.387, 22.404], [6.711, 2.808, 16.228], [3.061, 8.13, 20.952], [4.006, 6.762, 23.902], [4.372, 0.02, 23.089], [5.453, 4.165, 19.834], [4.532, 1.292, 20.864], [5.882, 7.21, 20.543], [2.018, 7.119, 18.819], [2.648, 3.32, 19.116], [0.752, 10.269, 24.115], [9.74, 3.58, 15.602], [5.96, 4.137, 14.564], [2.246, 10.163, 19.465], [7.864, 2.835, 19.069], [6.865, 10.184, 13.29], [8.494, 1.032, 19.015], [8.984, 7.987, 17.025], [5.831, 8.049, 16.801], [1.456, 5.643, 14.246], [3.634, 8.269, 15.417], [1.798, 3.864, 13.35], [4.291, 1.932, 15.581], [7.702, 4.882, 17.68], [6.812, 1.21, 11.852], [6.101, 3.763, 18.151], [5.585, 10.126, 15.149], [10.443, 3.756, 18.829], [5.114, 9.533, 11.982], [5.364, 9.119, 20.037], [4.627, 6.871, 12.558], [8.574, 2.17, 15.939], [7.895, 7.134, 13.754], [5.085, 0.815, 10.43], [9.813, 1.688, 17.274]]}, "structure_after_r2SCAN": {"cell_angstrom": [10.5, 10.5, 30.0], "elements": "O O Si Si Si O O O Si O O Si O O Si O Si O Si Si O O O O O Si O Si O O O O Si O Si Si O O Si O O O O Si O O O O O O Si O O Si O O O O O O Si O Si O Si Si O O O Si Si O O O O O O O Hf O O Hf O Hf O Hf Hf O Hf O Hf Hf O O Hf O O O Hf O O O O O O Hf O O Hf O O Hf O O Hf O Hf O Hf O Hf Hf Hf O Hf O Hf O O O Hf O O O O O O O O O Hf O O Hf O Lu O O Lu Nb O O O O Lu O O O Nb O O O O O Nb Nb Lu O", "tags": "111000111001100110111010000111100000001000100111101011110011111010111000221111211121221112211211222122211221112111112111122122111212121122111112111111111111111111111111", "positions_angstrom": [[7.046, 3.647, 12.837], [9.8, 0.585, 10.885], [1.968, 6.817, 11.13], [5.177, 0.056, 7.073], [10.236, 8.836, 7.459], [8.065, 0.122, 8.772], [2.598, -0.008, 15.114], [1.018, 2.455, 10.074], [2.426, 8.93, 15.517], [1.141, 4.42, 7.852], [4.697, 5.555, 5.892], [10.253, 2.166, 11.109], [6.176, 2.936, 10.202], [2.021, 5.082, 5.488], [1.091, 3.98, 6.286], [0.893, 7.212, 12.268], [5.487, 8.517, 15.312], [6.965, 6.523, 7.036], [9.088, 10.037, 9.883], [4.774, 4.02, 9.557], [1.252, 6.378, 9.755], [5.476, 10.496, 8.636], [8.159, 6.833, 9.424], [4.266, 1.364, 6.674], [8.49, 2.088, 7.043], [3.159, 6.142, 6.018], [2.283, 10.496, 5.702], [4.682, 8.092, 11.462], [2.64, 5.438, 11.809], [7.742, 0.581, 17.356], [5.826, 7.691, 10.36], [9.384, 10.019, 6.663], [2.674, 8.983, 6.216], [4.204, 9.258, 6.794], [2.622, 1.268, 6.686], [8.585, 3.684, 6.699], [8.774, 4.814, 7.88], [2.877, 6.382, 7.605], [2.44, 1.701, 9.693], [6.706, 0.15, 6.467], [2.934, 7.616, 5.334], [1.292, 8.655, 7.048], [9.799, 6.464, 14.246], [8.154, 0.487, 7.194], [1.854, 2.555, 6.108], [8.107, 9.072, 10.844], [3.247, 4.748, 9.436], [2.129, 4.844, 17.129], [3.916, 2.535, 9.467], [9.471, 7.399, 7.266], [2.916, 1.455, 15.711], [7.084, 4.106, 6.109], [4.251, 4.345, 13.443], [7.272, 2.801, 11.432], [2.407, 1.661, 17.27], [3.151, 7.916, 10.888], [10.009, 3.853, 5.853], [5.543, 4.683, 8.256], [1.367, 8.149, 14.617], [7.706, 6.707, 11.945], [7.416, 7.587, 10.589], [5.102, 4.906, 10.945], [0.84, 6.808, 13.862], [2.164, 1.002, 8.246], [4.25, 5.38, 12.184], [2.068, 5.464, 8.669], [8.813, 2.947, 10.888], [2.996, 0.758, 10.854], [5.088, 4.71, 17.189], [8.352, 6.4, 7.898], [6.032, 5.204, 6.782], [10.206, 9.215, 9.039], [9.731, 3.295, 22.964], [2.225, 10.156, 22.346], [5.422, 2.056, 18.251], [8.059, 4.517, 21.049], [10.274, 10.228, 18.868], [0.336, 2.615, 12.533], [3.668, 8.556, 22.794], [8.673, 8.769, 13.635], [7.824, 0.142, 20.244], [7.648, 6.874, 17.122], [10.309, 8.64, 24.609], [6.289, 3.73, 21.741], [2.256, 1.561, 24.271], [3.436, 1.519, 22.608], [5.795, 0.785, 16.666], [5.34, 5.69, 21.802], [3.445, 5.225, 18.5], [4.485, 3.338, 22.76], [9.042, 1.377, 22.76], [0.897, -0.029, 20.67], [8.423, 0.984, 14.486], [7.166, 4.712, 23.505], [6.195, 10.447, 21.585], [10.126, 1.65, 20.806], [10.122, 6.99, 22.723], [7.568, 7.702, 24.536], [6.293, 6.576, 23.584], [4.472, 10.284, 17.774], [10.236, 10.131, 22.469], [1.86, 3.512, 22.471], [2.336, 8.607, 24.424], [7.148, 1.982, 22.162], [1.974, 2.595, 15.051], [0.982, 6.882, 24.184], [2.079, 6.771, 22.486], [2.259, 1.634, 20.827], [3.811, 8.606, 18.94], [2.703, 5.143, 20.604], [2.248, 4.987, 24.494], [3.635, 1.35, 19.079], [7.768, 6.975, 22.042], [7.609, 6.777, 19.204], [9.13, 4.892, 19.377], [7.305, 5.906, 15.259], [9.075, 5.199, 22.725], [6.317, 7.94, 14.082], [1.375, 3.428, 20.441], [4.806, 6.756, 18.995], [1.291, 6.709, 20.58], [3.379, 5.132, 22.785], [0.868, 3.344, 24.165], [10.329, 6.467, 19.005], [8.738, 8.499, 23.131], [10.251, 1.379, 24.452], [0.316, 8.306, 18.172], [10.557, 5.013, 21.082], [0.528, 8.507, 20.382], [7.735, 10.292, 23.128], [0.98, 3.274, 16.807], [10.272, 5.17, 24.505], [1.906, 8.853, 17.053], [5.752, 8.347, 22.347], [6.919, 2.762, 16.163], [3.382, 8.08, 20.905], [4.297, 6.723, 23.846], [4.663, -0.02, 23.032], [5.756, 4.14, 19.775], [4.819, 1.282, 20.829], [6.133, 7.185, 20.478], [2.276, 7.079, 18.778], [2.995, 3.287, 19.135], [1.043, 10.229, 24.058], [9.894, 3.532, 15.529], [6.074, 4.142, 14.553], [2.547, 10.126, 19.456], [8.138, 2.788, 19.01], [7.081, 10.108, 13.124], [8.772, 0.996, 18.906], [9.258, 7.961, 17.016], [6.13, 8.101, 16.749], [1.588, 5.472, 14.274], [3.9, 8.23, 15.407], [1.92, 3.75, 13.23], [4.47, 1.883, 15.572], [7.958, 4.862, 17.662], [6.912, 1.24, 11.841], [6.374, 3.72, 18.081], [5.82, 10.107, 15.051], [10.723, 3.704, 18.783], [5.176, 9.535, 11.995], [5.635, 9.103, 19.971], [4.674, 6.883, 12.592], [8.761, 2.082, 15.841], [8.106, 7.075, 13.73], [5.126, 0.846, 10.427], [10.051, 1.659, 17.196]]}, "run_times": ["melt and quench of 2 cells with the learned potential PET-MAD, 64 runs (168 atoms): 2,389 to 7,216 s each on 4 vCPUs (AMD EPYC, Intel Xeon).", "r²SCAN relaxation, 128 runs (168 atoms): 129 to 948 s each on 16 vCPUs (AMD EPYC, Intel Xeon).", "HSE06 single point, 4 runs (168 atoms): 418 to 875 s each on 16 vCPUs (AMD EPYC, Intel Xeon)."]}